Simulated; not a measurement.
{"formula": "Ba2Ag8S7", "space_group": "Pmn2_1", "property": "spin–orbit splittings at the band edges", "method": {"name": "r²SCAN with spin–orbit coupling", "program": "dft", "known_error": "In our tests on 11 semiconductors with no atom heavier than tellurium, r²SCAN's split-off energies were typically 5% under the measured ones (in Carrier and Wei, arXiv:cond-mat/0403409), while its gaps are usually too narrow, and its spin splittings have had only one test against measurement (Sakano et al., arXiv:1205.3005)."}, "notes": ["The bands, and so the gap, were made self-consistent with spin–orbit coupling, with no atom moved.", "Coordinates of k are in the reciprocal axes of the conventional cell.", "The remaining notes are on the crystal's structure and ground state.", "r²SCAN puts Cu's and Ag's filled d levels too high, so such a compound's gap is typically 0.6 to 1.1 eV too narrow, and can close."], "values": {"r²SCAN_gap_without_the_coupling_eV": 1.42, "r²SCAN_gap_with_the_coupling_eV": 1.39, "valence_top_at": "near k = (0.33, 0, 0)", "conduction_bottom_at": "near k = (0, 0.5, 0.42)", "valence_spin_splitting_meV": 0, "conduction_spin_splitting_meV": 0}, "structure": {"cell": {"a": 15.864, "b": 10.864, "c": 4.422}, "sites": [["Ag", "2a", 0, 0.08, 0], ["Ag", "2a", 0, 0.7053, 0.0966], ["Ag", "4b", 0.1065, 0.9837, 0.4936], ["Ag", "4b", 0.1454, 0.7017, 0.4845], ["Ag", "4b", 0.212, 0.8708, 0.9923], ["Ba", "4b", 0.1363, 0.3807, 0.9887], ["S", "2a", 0, 0.2996, 0.4828], ["S", "2a", 0, 0.4973, 0.4909], ["S", "2a", 0, 0.8066, 0.6046], ["S", "4b", 0.1539, 0.0814, 0.0031], ["S", "4b", 0.2209, 0.6464, 0.9913]], "relaxed_in": "r²SCAN", "starting_structure": "a calculated one from the Materials Project"}, "ground_state": {"method": "r²SCAN", "program": "dft", "energy_above_hull_meV_per_atom": 0, "magnetic_order": "none"}, "notes_on_the_results": {"notes": ["Without the coupling, the valence edge at Γ has three levels within 147 meV. With it, the second pair of levels there lies 60 meV lower than the first, and the third 145 meV lower. The closest fit to one threefold level has a split-off energy of under 1 meV. That doesn't count as a value, since unrelated levels can fit so small an energy by chance.", "Without the coupling, the conduction edge isn't a threefold level that lies clear of the other bands, so it gets no split-off energy.", "Spins at the valence edge: the band's two branches lie within 1 meV of each other. The edge lies 0.066 Å⁻¹ from the zone-boundary point k = (0.5, 0, 0), where time reversal makes them meet, and 6.1 meV higher than the band there. That is more than the splitting, so the edge has been moved by something else, and no linear coefficient describes it.", "Spins at the conduction edge: the band's two branches lie within 1 meV of each other. The edge lies 0.118 Å⁻¹ from the zone-boundary point k = (0, 0.5, 0.5), where time reversal makes them meet, and 123 meV lower than the band there. That is more than the splitting, so the edge has been moved by something else, and no linear coefficient describes it."]}, "run_times": {"this_property": ["r²SCAN+SOC single point with band energies (34 atoms, 16 k-points, with a search for the band edges over many further k-points): 5.7 min on 16 vCPUs (AMD EPYC)."]}}